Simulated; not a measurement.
{"formula": "CaCuGa5", "space_group": "P4/mmm", "property": "relaxed structure and formation energy", "method": {"name": "r²SCAN", "program": "dft", "known_error": "On alloys and other crystals with few anions or none in our tests, it missed measured formation enthalpies by 0.05 eV per atom and volumes by 1.5% on average. Its competing phases and elements may have used any of our builds. Put on one zero, their energies agreed within 0.13 meV per atom in nine of ten, but about one magnetic run in fifty ended in another state."}, "notes": ["A learned potential took the relaxation's first steps, and DFT finished it. No distortion of lower symmetry was looked for, except any that an order of spins or orbitals brings, so the crystal may be unstable against one.", "The hull is built from a list of measured and predicted phases of these elements, in the same method. Most of those were relaxed by a learned potential and then loosely by DFT, which in a few left the potential's cell as it was.", "In our tests the cohesive energies of 22 transition metals missed by 0.4 eV per atom on average, and a compound carries its elements' errors in proportion.", "The states at the Fermi level are averaged over about 0.1 eV.", "A label such as Ga1 counts that element's sites, in the structure's order.", "The formation energy is relative to fcc Ca, fcc Cu and α-Ga.", "Our list of phases has no other structure of this formula, so none was compared."], "structure": {"cell": {"a": 4.323, "c": 6.744}, "sites": [["Ca", "1a", 0, 0, 0], ["Cu", "1b", 0, 0, 0.5], ["Ga", "1c", 0.5, 0.5, 0], ["Ga", "4i", 0, 0.5, 0.3022]], "relaxed_in": "r²SCAN", "before_relaxation": {"source": "a calculated one from the Alexandria database", "space_group": "P4/mmm", "cell": {"a": 4.403, "c": 6.782}, "sites": [["Ca", "1a", 0, 0, 0], ["Cu", "1b", 0, 0, 0.5], ["Ga", "1c", 0.5, 0.5, 0], ["Ga", "4i", 0, 0.5, 0.3007]]}}, "values": {"formation_energy_eV_per_atom": -0.218, "energy_above_hull_meV_per_atom": 121, "cohesive_energy_eV_per_atom": 3.1, "band_gap_eV": 0.0, "states_at_fermi_level_per_eV_per_atom": 0.35, "unenhanced_sommerfeld_coefficient_mJ_per_K2_per_mol_of_atoms": 0.83, "density_g_per_cm3": 5.96, "volume_Å3_per_atom": 18.0, "magnetic_order": "none", "dimensions_of_bonding": 3, "is_polar": false, "nearest_neighbours_Å": {"Cu–Ga": 2.54, "Ga–Ga": 2.67, "Ca–Ga": 2.97}, "neighbours": {"Ca": "12 Ga (8 at 2.97 and 4 at 3.06 Å)", "Cu": "8 Ga at 2.54 Å [cube]", "Ga1": "8 Ga at 2.97 Å and 4 Ca at 3.06 Å [cuboctahedron]", "Ga2": "2 Cu at 2.54 Å, 7 Ga (1 at 2.67, 2 at 2.97 and 4 at 3.06 Å) and 2 Ca at 2.97 Å"}, "shortest_distances_of_other_pairs_Å": {"Ca–Cu": 3.37}, "lowest_mixture_of_other_formulas": [{"formula": "CaCuGa6", "space_group": "P4/mmm", "share_of_atoms": 0.571, "formation_energy_eV_per_atom": -0.308, "structure_is_from": "Alexandria"}, {"formula": "Ca2CuGa7", "space_group": "P4mm", "share_of_atoms": 0.357, "formation_energy_eV_per_atom": -0.433, "structure_is_by_analogy": true}, {"formula": "CuGa", "space_group": "C2/m", "share_of_atoms": 0.071, "formation_energy_eV_per_atom": -0.116, "structure_is_from": "our own calculations"}], "energy_above_that_mixture_meV_per_atom": 121}, "notes_on_the_results": {"notes": ["No moments survive from a start with parallel spins."]}, "run_times": {"relaxation_and_ground_state": ["The learned potential PET-MAD, first guess at the structure, which DFT may not use (7 atoms): 12 s on 4 vCPUs (AMD EPYC).", "r²SCAN single point, 4 runs (7 atoms): from 9 s (256 k-points, light settings) to 22 s (640 k-points) on 4 vCPUs (Intel Xeon), summing to 64 s.", "r²SCAN relaxation (7 atoms, 294 k-points, 5 steps): 22 s on 4 vCPUs (Intel Xeon).", "r²SCAN relaxation (7 atoms, 640 k-points, 4 steps): 5 s on 16 vCPUs (AMD EPYC).", "r²SCAN single point with band energies (7 atoms, 384 k-points, bands at 179 k-points): 22 s on 4 vCPUs (Intel Xeon).", "Together these used 9.3 vCPU-minutes."]}}